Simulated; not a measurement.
{"step": "CH3OH* → CH3O* + H*", "covered_by": "dmbd*, 2 in the cell, or 1.3 a nm²", "abbreviations": {"dmbd": "2,3-dimethylbutadiene, C6H10"}, "face": "Ru(0001)", "about": "Part of a network of reactions for the thermal atomic layer deposition of Ru on itself. The slab was cut from the crystal at rev-vdW-DF2's lattice (a = 2.711, c = 4.276 Å), and is 6.4 Å thick, with its lowest 50% of atoms held. In rev-vdW-DF2's tests of this slab with Cl, CO and an adatom, a finer k-mesh than the energies' moved an energy of adsorption by up to 0.01 eV (0.5%), a wider cell (where the site was the same) by 0.01 eV (0.6%), and more held layers by 0.07 eV (3.3%), where the percentages are of those energies' mean size.", "method": "Plane-wave PAW DFT in our DFT code. rev-vdW-DF2 made the structures and vibrations, from starts that learned potentials proposed, and r²SCAN+rVV10, optB88-vdW and RPBE are single points on those structures. optB88-vdW is close kin to rev-vdW-DF2, so their agreement shows little. RPBE has no dispersion, so it binds large fragments too weakly, to the slab and to each other. A star marks what is adsorbed. Energies are electronic, with no zero-point energy unless they say so. PET-MAD ran with D3 dispersion. The slab is Ru100, with its lowest 50 atoms held, in a cell of 1.59 nm² by 25 Å, with a dipole correction. Its k-mesh is 2×2 shifted for structures and 3×3 shifted for energies, which are extrapolated from a Gaussian smearing of 0.2 eV. Each energy had a search for lower electronic states. rev-vdW-DF2's also tested for a magnet, and the other methods have spin only where it found one. In a bond or a structure the slab's atoms are marked (s) and the layer's (l), and z is from the slab's highest atom under the layer alone. Atoms count as bonded within 1.22 times the sum of their covalent radii plus 0.1 Å, and hollows of different stacking aren't told apart. Wavenumbers are with the slab held still, so by the reduced mass the stretch of a bond to one of its atoms is too low, by up to about half where that atom is much the lighter. The layer is held still too, so the stretch of a heavy atom's bond to one of its light atoms can be several times too low. The layer's copies are spectators, and whatever the equation names is added to them. Every structure has that same count, which stay whole on the slab but are arranged anew, and its energy is taken against the layer alone, as its own search arranged it, which needn't be the lowest way. What is added can squeeze the spectators into the rest of a small cell, which can cost more than on a wide face at this coverage. Only a metal atom that is added, bare or in a complex, may bond to spectators, and not if one of its ligands is their like. Any other bond to one counts as another species, and so as another step. Whether such a layer would form, or last at a process's temperature, isn't tested here. Each reactant and product is at its lowest found, in a cell of its own with the whole layer.", "the_layer_alone_in_rev-vdW-DF2": {"copies_by_their_bonds": {"C to 1 Ru (×2); C to 2 Ru; C to 3 Ru; H to 1 Ru (×2)": 1, "C to 1 Ru (×3); C to 3 Ru": 1}}, "search": "The learned potential PET-MAD began 18 scans and 40 guesses with the bonds half made, tried tops in 64 further arrangements of the spectators, and refined the lowest. DFT tried 3 of its lowest paths, and a lower one may exist. Moves between sites, of the spectators too, are taken to be faster than the step.", "known_errors": ["Against 15 barriers of small molecules on Ru, Rh, Ir and NiAl, derived from measurements (three are those of functionals that match molecular beams, one of them RPBE), the mean absolute error was 0.41 eV (46% of the mean size) in rev-vdW-DF2, 0.50 (55%) in r²SCAN+rVV10, 0.35 (39%) in optB88-vdW and 0.16 (18%) in RPBE. On average rev-vdW-DF2 put the 7 from the gas 0.56 eV (77%) too low, the 5 splittings on the surface 0.29 eV (31%) too low and the 3 recombinations 0.28 eV (22%) too high. In rev-vdW-DF2, 29 differences between them of over 0.2 eV (0.87 on average) were 58% off, and 86% had the right sign. So rev-vdW-DF2 missed our pass mark (0.2 eV and 25%, with differences under 50% off and 85% right in sign). RPBE met it. Trends between faces are barely tested. No measured case had a halogen, a precursor or a large ligand, or was on Mo or a silicide.", "That check is of clean faces. Among spectators only two values were checked, water's binding among O on Ru and CO's barrier to burning among O on Rh (with 0.44 of a layer, against the measured 0.5), and the mean absolute error was 0.18 eV (20% of the mean size) in rev-vdW-DF2, 0.33 (37%) in r²SCAN+rVV10, 0.18 (21%) in optB88-vdW and 0.27 (30%) in RPBE. These are too few for a pass.", "A lower arrangement may exist. A fragment that is no step's reactant has seldom had such a start.", "Of 161 random states and tops on covered faces, a search twice as long from another seed found one lower by over 0.1 eV for 29 (18%), by 1.12 eV at most, and only a higher one for 25. It found one for 1 of the 2 that had none.", "In 14 random cases with no spin in the narrower cells, VASP's r²SCAN+rVV10 gave the saddles' heights over their two ends within 0.008 eV of this program's on average (1.0% of their mean size), and 0.04 eV at worst."], "outcome": "The top is a saddle that was converged on DFT's forces, with a negative curvature along its mode. DFT relaxations from its two sides gave the structures before and after it. Those could stop at 0.05 eV/Å, so either may be a shelf and no true minimum.", "top_above_the_reactants_eV": {"covered": {"rev-vdW-DF2": 0.56, "r²SCAN+rVV10": 0.61, "optB88-vdW": 0.61, "RPBE": 0.76, "range": "0.20 eV, 31% of their mean size (0.05 eV without RPBE)"}, "clean": {"rev-vdW-DF2": 0.74, "r²SCAN+rVV10": 0.8, "optB88-vdW": 0.78, "RPBE": 0.84}}, "top_above_the_free_molecule_eV": {"covered": {"rev-vdW-DF2": -0.07, "r²SCAN+rVV10": -0.17, "optB88-vdW": -0.07, "RPBE": 0.79, "range": "0.96 eV, 349% of their mean size (0.10 eV without RPBE)", "signs": "differ, but only by RPBE's"}, "clean": {"rev-vdW-DF2": -0.02, "r²SCAN+rVV10": -0.11, "optB88-vdW": 0.0, "RPBE": 0.72}}, "top_above_the_products_eV": {"covered": {"rev-vdW-DF2": 1.26, "r²SCAN+rVV10": 1.32, "optB88-vdW": 1.11, "RPBE": 1.28, "range": "0.21 eV, 17% of their mean size (0.21 eV without RPBE)"}, "clean": {"rev-vdW-DF2": 1.43, "r²SCAN+rVV10": 1.57, "optB88-vdW": 1.43, "RPBE": 1.3}}, "reaction_energy_eV": {"covered": {"rev-vdW-DF2": -0.7, "r²SCAN+rVV10": -0.71, "optB88-vdW": -0.5, "RPBE": -0.52, "range": "0.21 eV, 35% of their mean size (0.21 eV without RPBE)", "signs": "agree"}, "clean": {"rev-vdW-DF2": -0.69, "r²SCAN+rVV10": -0.77, "optB88-vdW": -0.65, "RPBE": -0.46}}, "rise_of_the_top_from_the_clean_face_eV": {"rev-vdW-DF2": -0.05, "r²SCAN+rVV10": -0.05, "optB88-vdW": -0.07, "RPBE": 0.07, "range": "0.14 eV, of values near zero (0.02 eV without RPBE)", "signs": "differ, but only by RPBE's"}, "rates": {"about": "By transition-state theory, at kT/h over the highest in free energy of the top and the two sides, with no tunnelling, diffusion or count of equivalent paths. Where two fragments meet, a constant is per site, and is to be multiplied by both coverages. The adsorbate's atoms vibrate harmonically on a rigid slab, with imaginary modes and those under 50 cm⁻¹ raised to that, which understates the entropy of what is loosely bound. They leave out the layer's own vibrations and the entropy of its arrangements.", "°C": [200, 300, 400], "forward": {"rev-vdW-DF2_zero_point_change_to_the_top_eV": -0.23, "rev-vdW-DF2_prefactor_over_the_top_at_300_°C_per_s": "3.6e+12", "log10_rate_constant_per_s": {"rev-vdW-DF2": [9.0, 9.6, 10.1], "r²SCAN+rVV10": [8.5, 9.2, 9.8], "optB88-vdW": [8.5, 9.2, 9.8], "RPBE": [6.8, 7.9, 8.6], "range": [2.2, 1.7, 1.5], "range_without_RPBE": [0.5, 0.4, 0.3]}}, "backward": {"rev-vdW-DF2_zero_point_change_to_the_top_eV": -0.1, "rev-vdW-DF2_prefactor_over_the_top_at_300_°C_per_s": "2.6e+13", "log10_rate_constant_per_s": {"rev-vdW-DF2": [0.9, 3.2, 4.8], "r²SCAN+rVV10": [0.3, 2.7, 4.3], "optB88-vdW": [2.5, 4.5, 5.9], "RPBE": [0.7, 3.0, 4.6], "range": [2.2, 1.8, 1.6], "range_without_RPBE": [2.2, 1.8, 1.6]}}, "from_the_gas": {"about": "Of an ideal gas that is trapped at every collision, and then either leaves or takes this step, on 15 sites a nm². It assumes a free way to where the path begins, which may be a ready hole in the layer, so the real chance may be orders of magnitude lower.", "collisions_per_site_and_s_at_10_Pa": [14000.0, 13000.0, 12000.0], "log10_chance_per_collision_if_the_way_in_is_free": {"rev-vdW-DF2": [-1.0, -1.3, -1.5], "r²SCAN+rVV10": [-0.3, -0.6, -0.9], "optB88-vdW": [-1.1, -1.3, -1.5], "RPBE": [-10.1, -8.9, -7.9], "range": [9.8, 8.3, 7.0], "range_without_RPBE": [0.8, 0.7, 0.6]}}}, "in_rev-vdW-DF2": {"apart": {"CH3OH*": "O to 1 Ru", "CH3O*": "O to 3 Ru", "H*": "H to 3 Ru"}, "along_the_path": {"before": {"eV_against_the_top_on_the_structures_mesh": -0.53, "parting_O5–H6_Å": 0.99, "bonded": "O to 1 Ru"}, "top": {"eV_against_the_top_on_the_structures_mesh": 0.0, "parting_O5–H6_Å": 1.4, "bonded": "O to 1 Ru; H to 1 Ru"}, "after": {"eV_against_the_top_on_the_structures_mesh": -0.94, "parting_O5–H6_Å": 3.32, "bonded": "O to 1 Ru; H to 3 Ru"}}, "at_the_top": {"bonds_to_the_slab_Å": {"O5–Ru(s)": [2.15], "H6–Ru(s)": [2.0]}, "own_bonds_Å": {"C1–H2": 1.11, "C1–H3": 1.1, "C1–H4": 1.1, "C1–O5": 1.42}, "bader_charge_e": -0.4, "bader_charges_e": {"C1": 0.48, "H2": 0.0, "H3": -0.0, "H4": 0.0, "O5": -0.99, "H6": 0.11}, "work_function_eV": {"the_layer_alone": 4.05, "with_it": 4.0}, "wavenumbers_cm-1": "1168i 87 96 113 179 222 327 600 872 985 1113 1120 1395 1414 1419 2825 2920 2957", "to_the_nearest_spectators_Å": ["H3–H(l) 2.28", "O5–H(l) 2.30"], "structure_Å": "C1 0.00 0.00 2.90; H2 0.95 -0.38 2.47; H3 0.13 1.07 3.11; H4 -0.20 -0.53 3.84; O5 -1.09 -0.20 2.01; H6 -0.92 -1.34 1.22; Ru(s) -0.97 0.27 -0.09; Ru(s) 0.38 -2.10 -0.10; H(l) -0.27 3.08 2.10; H(l) -3.35 0.24 2.11"}}, "notes": ["Some of the clean face's values are from a cell of another width."], "doubts": ["The barrier to getting through the layer from the gas has no estimate here, and may be what limits this step."], "run_times": ["a search for a fragment's layers with the learned potential PET-MAD (212 atoms): 4,407 s on 16 vCPUs (AMD EPYC).", "anneals by molecular dynamics, and relaxations with a learned potential, and not DFT (132 atoms): 113 s on one shared H100.", "relaxations with a learned potential, and not DFT (132 atoms): 1 s on one shared H100.", "rev-vdW-DF2 relaxation of a slab in our DFT code, 4 runs (132 atoms): 158 to 423 s each on 16 vCPUs (AMD EPYC).", "a run of our DFT code that needed more memory (132 atoms): 815 s on 16 vCPUs (AMD EPYC).", "rev-vdW-DF2 single point on a slab in our DFT code, with a search for lower electronic states (132 atoms): 463 s on 32 vCPUs (AMD EPYC).", "a search for a fragment's poses with the learned potential PET-MAD (106 atoms): 218 s on 16 vCPUs (AMD EPYC).", "a search for a step's saddles with the learned potential PET-MAD, 2 runs (106 to 138 atoms): 910 to 1,810 s each on 16 vCPUs (AMD EPYC, Intel Xeon).", "a search for a fragment's poses among spectators with the learned potential PET-MAD (138 atoms): 1,007 s on 16 vCPUs (Intel Xeon).", "rev-vdW-DF2 search for a saddle and its ends in our DFT code, with the learned potential PET-MAD choosing the steps (138 atoms): 2,399 s on 16 vCPUs (AMD EPYC).", "r²SCAN+rVV10 single point on a slab in our DFT code, with a search for lower electronic states, 2 runs (132 to 138 atoms): 349 to 414 s each on 16 vCPUs (AMD EPYC).", "optB88-vdW single point on a slab in our DFT code, with a search for lower electronic states, 2 runs (132 to 138 atoms): 102 to 168 s each on 16 vCPUs (AMD EPYC, Intel Xeon).", "RPBE single point on a slab in our DFT code, with a search for lower electronic states, 2 runs (132 to 138 atoms): 103 to 105 s each on 16 vCPUs (AMD EPYC).", "rev-vdW-DF2 single point on a slab in our DFT code, with a search for lower electronic states, 2 runs (132 to 138 atoms): 83 to 1,481 s each on 16 vCPUs (AMD EPYC, Intel Xeon).", "rev-vdW-DF2 force constants of an adsorbate by finite differences in our DFT code (138 atoms): 1,083 s on 16 vCPUs (AMD EPYC)."]}